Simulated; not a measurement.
{"formula": "TiMo3N4", "space_group": "Pm-3m", "property": "vacancy", "of": {"defect": "Mo vacancy", "charge": 0}, "method": {"name": "r²SCAN supercell, relaxed in a fixed cell", "program": "dft", "known_error": "In 25 pure metals the vacancy's energy was 0.3 eV from the measured one on average and up to 1.1 eV off; no alloy or metallic compound was checked, and of magnetic compounds only two oxides, whose O vacancies were 0.3 and 0.9 eV too high."}, "notes": ["Those differ slightly, which adds to the error of any difference between the runs, and can by itself fail a check."], "caution": "The crystal's structure or ground state is in some doubt; see the notes after the results.", "structure": {"cell": {"a": 4.32}, "sites": [["Ti", "1a", 0, 0, 0], ["Mo", "3c", 0, 0.5, 0.5], ["N", "1b", 0.5, 0.5, 0.5], ["N", "3d", 0.5, 0, 0]], "relaxed_in": "r²SCAN", "starting_structure": "an ordered model of a disordered alloy, made by putting other elements into a structure from the Materials Project or the Crystallography Open Database and relaxing it with the learned potential PET-OMat"}, "values": {"formation_energy_with_its_atom_put_in_its_element_eV": null, "element_as": null, "change_of_net_moment_muB": null}, "ground_state": {"method": "r²SCAN", "program": "dft", "energy_above_hull_meV_per_atom": 311, "magnetic_order": "ferrimagnetic"}, "notes_on_the_results": {"notes": ["Its energy isn't settled. The crystal itself has a lower form, into which the defect lets it relax. With the atom put back, the supercell of 72 atoms relaxes to 108 meV per atom under the crystal, or 7.74 eV in all. There Mo has moved furthest, by 0.34 Å, and to within 0.1 Å the space group is P-1. It changes the moments of atoms over 5.3 Å away by up to 1.1 μB, so the supercell has left the crystal's magnetic state. In a supercell of 72 atoms that repeats every 9.7 Å, the calculation gave −1.96 eV for the vacancy on Mo, against bcc Mo (space group Im-3m). The vacancy is set against the supercell relaxed without it, which lies 7.74 eV under the undistorted crystal. The cell's net moment changed by −2.53 μB. A lone vacancy's energy in this crystal may be very different, so nothing here counts as a value. A learned potential (PET-OMat) finds the crystal itself ready to distort, as DFT does, so DFT started from the undistorted crystal. Other minima weren't looked for, and one may be lower.", "The remaining notes are on the crystal's structure and ground state.", "Only some starts reach its moments, and DFT often gives such a metal moments that the real one lacks, so this one's may not be real."]}, "run_times": {"this_property": ["The learned potential PET-OMat, relaxations of a supercell with a vacancy (71 atoms, 2 defect positions): 29 s on 16 vCPUs (AMD EPYC).", "r²SCAN relaxation in a fixed cell, 3 runs (3×3×3 k-mesh, spin-polarised): from 5.1 min (72 atoms, 11 steps) to 8.4 min (71 atoms, 19 steps) on 16 vCPUs (AMD EPYC), summing to 20 min.", "r²SCAN relaxation in a fixed cell, with its SCF unconverged (71 atoms, 3×3×3 k-mesh, spin-polarised, 4 steps): 29 min on 16 vCPUs (AMD EPYC).", "r²SCAN relaxation in a fixed cell (71 atoms, 3×3×3 k-mesh, spin-polarised, 17 steps): 2.8 h on 32 vCPUs (AMD EPYC).", "r²SCAN single point, 4 runs (spin-polarised): from 60 s (8 atoms, 1,944 k-points) to 11 min (72 atoms, 6×6×6 k-mesh) on 16 vCPUs (AMD EPYC), summing to 30 min.", "r²SCAN single point (8 atoms, 243 k-points, spin-polarised): 2.0 min on 4 vCPUs (Intel Xeon).", "Together these used 111 vCPU-hours.", "Its runs, timed or not, include those on the perfect crystal, but not any shared ones behind its element's energy."]}}